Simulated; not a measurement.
{"formula": "FrK2CoO2", "space_group": "I4/mmm", "property": "magnetocrystalline anisotropy and orbital moments", "method": {"name": "r²SCAN with spin–orbit coupling, in the projected form, by second variation", "program": "dft", "known_error": "Our tests hardly cover such a crystal, and so don't give its error. r²SCAN has no unique form for spins that can tilt. On 60 random magnets with small cells, in the DFT code but with older PAW data and coarser k-meshes, the spin–orbit part in its multicollinear form, which we trust less, differed from the projected form's by a median of 21%, and had the other sign for 6. In the projected form, second variation came within 10% of self-consistent runs for 56 of the 58 of those that had both."}, "notes": ["These values belong to the calculated collinear order, which may well not be the real one, and another order would have others.", "In the calculated order, spins are opposed in half of the Co–Co pairs at 5.25 Å and in half at 6.22 Å. The real crystal's pattern can be another.", "With so heavy an element, second variation can be a third off a self-consistent result.", "None of the insulators with first-row d³ or high-spin d⁵ ions that we set against measurement had a measured anisotropy over 0.3 meV per magnetic atom. Where the calculated one was larger, PBE and r²SCAN have differed by as much as a factor of two or three.", "The anisotropy is for 0 K, and includes the dipolar energy. We haven't tested the orbital moments against measurements.", "The remaining notes are on the crystal's structure and ground state.", "Nearly all the compounds of Fr from which the hull is built are copies of like elements' compounds, so a missing competing phase is likelier than usual.", "r²SCAN can choose the wrong magnetic order, or give one to a crystal that really has none."], "caution": "Some of these results are doubtful; see the notes after them.", "structure": {"cell": {"a": 5.252, "c": 9.967}, "sites": [["Fr", "2a", 0, 0, 0], ["K", "4d", 0, 0.5, 0.25], ["Co", "2b", 0, 0, 0.5], ["O", "4e", 0, 0, 0.3249]], "relaxed_in": "r²SCAN", "starting_structure": "a guess, made by putting other elements into another crystal's structure, with its cell estimated from like compounds, by learned potentials and a fit to DFT's volumes"}, "values": {"anisotropy_constant_MJ_per_m3": -0.62, "anisotropy_energy_meV_per_magnetic_atom": -0.53, "easy_plane_at_right_angles_to": "c", "direction_is_clear_of_the_known_error": null, "orbital_moments_μB": {"spins along c": {"Co": 0.033, "O": 0.0}, "spins along a": {"Co": 0.062, "O": 0.002}}}, "ground_state": {"method": "r²SCAN", "program": "dft", "energy_above_hull_meV_per_atom": 0, "magnetic_order": "antiferromagnetic"}, "notes_on_the_results": {"notes": ["These values may be far off, even in sign, since it is an insulator whose Co has 4 of one spin's d orbitals, and 2 of the other's, over 80% full.", "Spin–orbit coupling is added to the collinear state by second variation. In r²SCAN the spin moments within atomic spheres are Co ±1.67, O ±0.14 μB. Without spin–orbit coupling, and on a rough k-mesh, the gap is about 1.4 eV.", "The spins come out lying in the plane at right angles to c. Along c they cost 0.53 meV per magnetic atom more, so K = −0.62 MJ/m³. The order has less symmetry than the crystal, and this is for the domain whose spins are reversed by the shortest step along b and kept by that along a.", "In meV per magnetic atom, the energy along a less that along c is made of −0.54 from spin–orbit coupling in second variation and +0.02 from the dipolar fields between the atoms (without a sample's shape). Half the change in each element's spin–orbit energy is Fr −0.02, K +0.00, Co −0.49, O −0.04. That splits what two elements cause together equally between them, and would add up to the first part if second order were exact.", "Orbital moments are means over a site's atoms, projected on orthogonalised (Löwdin) atomic orbitals, in second variation, and positive where parallel to the atom's spin.", "The dipolar part is summed over the spin density of the run without spin–orbit coupling. It leaves out each atom's field on itself, taking an atom to be all the points that lie nearest to it. With touching spheres as the atoms, it would be +0.01 meV per magnetic atom, in place of +0.02.", "In its projected form, r²SCAN sees the spin density only along the direction that is being tested, so a tilt of the spins away from that direction has no exchange field.", "The finest k-mesh has 400 points, with a smearing of 0.05 eV. The directions are compared by their free energies at that smearing. The PAW data and the cutoff, of 594 eV, are the defaults of the DFT code.", "The remaining notes are on the crystal's structure and ground state.", "In rougher runs, whose k-points may differ, another magnetic order lies only 0.2 meV per Co above the one that is given, and has a gap in r²SCAN that is about 0.3 eV wider.", "Without a U, the gap in r²SCAN of a compound with moments on an open d shell can be several times too narrow."]}, "run_times": {"this_property": ["r²SCAN single point (12 atoms, 50 k-points, spin-polarised): 29 s on 4 vCPUs (Intel Xeon).", "NumPy and SciPy, dipolar sum over the spin density: 6 s on 4 vCPUs (Intel Xeon).", "r²SCAN single point with force-theorem magnetic anisotropy, continued from the converged state, 2 runs (12 atoms, 50 k-points, spin-polarised): 43 s and 2.2 min (400-point k-mesh for the non-self-consistent bands) on 4 vCPUs (Intel Xeon).", "Together these used 14 vCPU-minutes."]}}